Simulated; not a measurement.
{"title": "F* + H* → HF(g), at facing atoms of two dimer rows (Ge–F and Sn–H) on otherwise H-covered Ge(001)-2×1", "sort": "recombinative desorption", "process": "epitaxy on Ge from the vapour, or its doping, pretreatment or contamination", "equation": "F* + H* → HF(g)", "surface": "H-covered Ge(001)-2×1: rows of dimers, eight to a cell. Each dangling bond bears H, except at the reacting site. The site is facing atoms of two dimer rows (Ge and Sn), of which the first bears F and the second H. In the equation, * marks a group on the surface.", "series": [{"series": "recombinative desorption, as the reaction changes (crystal: Ge; face: (001)-2×1; cover of the other sites: H; site: facing atoms of two dimer rows; site's atoms: Ge and Sn)", "what_changes": "the reaction", "here": "F* + H* → HF(g), at facing atoms of two dimer rows (Ge–F and Sn–H)"}, {"series": "recombinative desorption, as the site's atoms change (reaction: F* + H* → HF(g); crystal: Ge; face: (001)-2×1; cover of the other sites: H; site: facing atoms of two dimer rows)", "what_changes": "the site's atoms", "here": "at facing atoms of two dimer rows (Ge–F and Sn–H)"}, {"series": "recombinative desorption, as the site changes (reaction: F* + H* → HF(g); crystal: Ge; face: (001)-2×1; cover of the other sites: H; site's atoms: Ge and Sn)", "what_changes": "the site", "here": "at facing atoms of two dimer rows (Ge–F and Sn–H)"}, {"series": "recombinative desorption, as the cover of the other sites changes (reaction: F* + H* → HF(g); crystal: Ge; face: (001)-2×1; at facing atoms of two dimer rows (Ge–F and Sn–H))", "what_changes": "the cover of the other sites", "here": "H"}], "method": {"slab": "The slab has 7 atomic layers, and was built at the bulk's r²SCAN+rVV10 lattice constants. Its lowest two layers are held, as is the underside's ending of H. The top's reconstruction and cover were chosen, and weren't tested against others. For this record DFT relaxed all but the 64 held atoms of the slab's 160 (SnGe₁₁₁H₄₇F), in a periodic cell of 16.00 by 16.00 Å at 90° (2.56 nm²) that is 25 Å high.", "dft": "Plane-wave PAW DFT in our DFT code, with a cutoff of 570 eV (around which the plane waves fade out), the single k-point (0.25, 0.25), Gaussian smearing of 0.02 eV and a dipole correction. Each gas is one molecule in a box, at the same cutoff. Structures were converged on r²SCAN+rVV10's own forces, to 0.03 eV/Å unless a doubt says otherwise, by our optimiser, in which a learned potential only chooses the next point. Each energy is then a single point with a search for lower electronic states, magnetic ones included. The values in HSE06-D3(BJ), rev-vdW-DF2 and RPBE are such single points on r²SCAN+rVV10's structures, and not those methods' own minima or saddles. RPBE has no dispersion term, so can put a state that dispersion binds, as it does a large adsorbed molecule, far too high.", "search": "Paths were searched with the potential PET-MAD (PET-MAD-S 1.6, learned from r²SCAN without spin), with D3(BJ) added. From 1 choice of reacting atoms it relaxed 95 poses with the bonds half made, tried to climb from 1 of them to saddles, and drove the bonds from 10 other starts, and found 11 paths, repeats included. One of the lowest paths was then tried in DFT. Each saddle has a negative curvature in DFT, and was followed down on both sides. A lower path, or another reaction altogether, may exist.", "clusters": "A value “on a cluster” is the slab's in HSE06-D3(BJ), plus the named method's less HSE06-D3(BJ)'s on H19FGe10Sn, which is cut from each structure around the reacting atoms, with H on its 16 cut bonds. A gas is its own cluster. Those runs are our DFT code's, all-electron and scalar-relativistic, with the functionals in x2c-TZVPPall with added diffuse functions, and with no counterpoise correction. Whatever the cluster leaves out, such as most of a molecule's binding by dispersion, stays the hybrid's. As a test of the cut, the change from r²SCAN+rVV10 to HSE06-D3(BJ) in the barrier differs by 0.05 eV between cluster and slab, or 3% of that value.", "zero_point_terms": "They are harmonic, from the vibrations of 12 atoms at and around the reacting bonds, with all the others held. Each is for r²SCAN+rVV10's own states, and needn't suit a method whose value is between others."}, "known_errors": ["This sort of step missed our check against measurements. Against 6 measured barriers to the desorption of H₂ from Si, Ge and diamond, and of HCl and HBr from Ge, with zero-point terms added and the lowest of our mechanisms for each, r²SCAN+rVV10 was off by 0.33 eV on average (15% of their mean size), and too high in 4. On the same structures the error was 0.34 eV (15%) in HSE06-D3(BJ), 0.43 eV (19%) in rev-vdW-DF2, 0.49 eV (21%) in RPBE. Of 8 differences over 0.3 eV between those cases, r²SCAN+rVV10 had the right sign in 8, and was off by 0.63 eV (39%) on average. Most of the references rest on desorption peaks with an assumed prefactor, and are uncertain by about 15%. The largest misses, on diamond, are each for one mechanism. ", "In 94 random steps of this kind, a second search with two to four times the tries found a path more than 0.1 eV lower, or one with no barrier, in 6, where barriers averaged 1.0 eV. Six slower ones hadn't ended, and neither search can find a mechanism that wasn't among its routes.", "On our structures, mostly of non-metals, VASP's single points repeated 133 of r²SCAN+rVV10's barriers to 0.008 eV on average (1% of their mean size), and 159 reaction energies to 0.012 eV (1%). A finer k-mesh moved such values by under 0.01 eV on average (under 1%), and by 0.17 eV at most.", "Energies are electronic ones, extrapolated to no smearing, with no zero-point, thermal or entropy terms and no spin–orbit coupling. They hold for this slab and coverage, and the slab's size wasn't varied for this case."], "doubts": ["Some of these results are doubtful; see the notes after them."], "reacting_bonds": {"site_and_mechanism": "the two groups join and leave", "bonds_to_form": ["F159–H160"], "bonds_to_break": ["Sn10–H160"], "bonds_free_to_break_or_stay": ["Ge11–F159"]}, "outcome": "One saddle was found on the path.", "values": [{"quantity": "barrier", "definition": "The energy of the saddle less that of the surface before the step.", "eV": {"r²SCAN+rVV10": 1.84, "HSE06-D3(BJ)": 1.92, "rev-vdW-DF2": 1.47, "RPBE": 1.58, "ωB97M-V on a cluster": 2.12}, "agreement": "The slab's 3 methods with dispersion span 0.45 eV, or 24% of r²SCAN+rVV10's value.", "zero_point_term_to_add_eV": {"r²SCAN+rVV10": -0.09}}, {"quantity": "reverse barrier", "definition": "The energy of the saddle less that of the path's end.", "eV": {"r²SCAN+rVV10": 0.4, "HSE06-D3(BJ)": 0.61, "rev-vdW-DF2": 0.44, "RPBE": 0.54, "ωB97M-V on a cluster": 0.64}, "agreement": "The slab's 3 methods with dispersion span 0.21 eV, or 52% of r²SCAN+rVV10's value.", "zero_point_term_to_add_eV": {"r²SCAN+rVV10": -0.14}}, {"quantity": "largest rise", "definition": "Each method's own largest rise from one state to a later one, between the reactants and the products, among the states that it calculated. In r²SCAN+rVV10 it's from the surface before the step to the saddle.", "eV": {"r²SCAN+rVV10": 1.84, "HSE06-D3(BJ)": 1.92, "rev-vdW-DF2": 1.54, "RPBE": 1.58, "ωB97M-V on a cluster": 2.12}, "agreement": "The slab's 3 methods with dispersion span 0.38 eV, or 21% of r²SCAN+rVV10's value.", "zero_point_term_to_add_eV": {"r²SCAN+rVV10": -0.09}}, {"quantity": "reaction energy", "definition": "The energy of the products apart less that of the surface before the step. It's negative where the step releases energy. The surface after is the lowest of 3 relaxed forms.", "eV": {"r²SCAN+rVV10": 1.74, "HSE06-D3(BJ)": 1.64, "rev-vdW-DF2": 1.54, "RPBE": 1.33, "ωB97M-V on a cluster": null}, "agreement": "The slab's 3 methods with dispersion agree on the sign, and span 0.20 eV, or 11% of r²SCAN+rVV10's value. RPBE, without dispersion, has the same sign as r²SCAN+rVV10.", "zero_point_term_to_add_eV": {"r²SCAN+rVV10": 0.02}}, {"quantity": "reaction energy before anything leaves", "definition": "The energy of the path's end less that of the surface before the step.", "eV": {"r²SCAN+rVV10": 1.44, "HSE06-D3(BJ)": 1.31, "rev-vdW-DF2": 1.04, "RPBE": 1.03, "ωB97M-V on a cluster": 1.48}, "agreement": "The slab's 3 methods with dispersion agree on the sign, and span 0.40 eV, or 28% of r²SCAN+rVV10's value. RPBE, without dispersion, has the same sign as r²SCAN+rVV10.", "zero_point_term_to_add_eV": {"r²SCAN+rVV10": 0.05}}, {"quantity": "desorption energy of what leaves", "definition": "The energy of the products apart less that of the path's end. It includes the surface's relaxation afterwards, and no barrier to it was searched for.", "eV": {"r²SCAN+rVV10": 0.31, "HSE06-D3(BJ)": 0.33, "rev-vdW-DF2": 0.5, "RPBE": 0.3, "ωB97M-V on a cluster": null}, "agreement": "The slab's 3 methods with dispersion agree on the sign, and span 0.19 eV, or 61% of r²SCAN+rVV10's value. RPBE, without dispersion, has the same sign as r²SCAN+rVV10.", "zero_point_term_to_add_eV": {"r²SCAN+rVV10": -0.03}}], "rate_constants": {"about": "log₁₀ of rates in s⁻¹ over one saddle at one site, by harmonic transition-state theory. Each takes its method's energies, and r²SCAN+rVV10's quantum vibrations of the atoms that the zero-point terms cover, with those under 50 cm⁻¹ raised to that. The spread is that of the methods with dispersion. It isn't the whole error, since tunnelling, other paths, anharmonic motion and the other atoms' entropy are left out. None is given where a barrier is too low for the theory, or from a molecule that the method binds by under 3kT. They haven't been checked against measurements, and aren't rates of growth or etching.", "tables": [{"of": "From the surface before the step over the saddle.", "rates": [{"celsius": 300, "log10_per_second": {"r²SCAN+rVV10": -2.5, "HSE06-D3(BJ)": -3.2, "rev-vdW-DF2": 0.7, "RPBE": -0.1, "ωB97M-V on a cluster": -4.9}, "spread_in_decades": 5.6}, {"celsius": 400, "log10_per_second": {"r²SCAN+rVV10": -0.1, "HSE06-D3(BJ)": -0.8, "rev-vdW-DF2": 2.6, "RPBE": 1.8, "ωB97M-V on a cluster": -2.2}, "spread_in_decades": 4.8}, {"celsius": 500, "log10_per_second": {"r²SCAN+rVV10": 1.6, "HSE06-D3(BJ)": 1.0, "rev-vdW-DF2": 4.0, "RPBE": 3.3, "ωB97M-V on a cluster": -0.2}, "spread_in_decades": 4.2}]}, {"of": "Backwards from the path's end over the saddle. The molecule can desorb instead, so this doesn't rank gases by how readily they react.", "rates": [{"celsius": 300, "log10_per_second": {"r²SCAN+rVV10": 9.2, "HSE06-D3(BJ)": 7.4, "rev-vdW-DF2": 8.9, "RPBE": 7.9, "ωB97M-V on a cluster": null}}, {"celsius": 400, "log10_per_second": {"r²SCAN+rVV10": 9.5, "HSE06-D3(BJ)": 8.0, "rev-vdW-DF2": 9.3, "RPBE": 8.5, "ωB97M-V on a cluster": null}}, {"celsius": 500, "log10_per_second": {"r²SCAN+rVV10": 9.8, "HSE06-D3(BJ)": 8.4, "rev-vdW-DF2": 9.6, "RPBE": 8.9, "ωB97M-V on a cluster": null}}]}]}, "notes": ["ωB97M-V on a cluster gave no energy for the surface after the step. A closed shell or a doublet on the cluster can't stand for the slab's spin."], "states": {"about": "All of these are r²SCAN+rVV10's, unless a key names another method. An atom's number is its place in the cell, and a bonded neighbour is any atom within about 1.3 times the sum of the covalent radii, which at a saddle can be a mere contact. Energies count from the surface before the step, with any arriving gas far away. An imaginary wavenumber is from DFT's curvature along a direction that the optimiser's model gave, so its size is a lower limit. Stiff vibrations are the harmonic ones above 1300 cm⁻¹, of the atoms around the reacting bonds alone. Bader's charges are left out where their basins were doubtful, and on a slab with covalent bonds between like atoms, where their signs can mislead. Löwdin's are on another scale, and are too positive by the electrons that their orbitals miss, as their mean shows. Atoms' moments are Hirshfeld's. A slab's gap and edges are those of the whole thin slab at its k-points, surface states and underside included, so they aren't the material's own. Those points omit Γ, so they can overstate even the slab's gap, and serve only to compare states. Where a molecule has no bound empty level, its LUMO is a state of its box. The dipole is the whole cell's, and is positive where its positive end is on top.", "in_order": [{"state": "the surface before the step", "is": "a minimum", "energy_eV": 0.0, "lengths_Å": {"F159–H160": 4.3, "Sn10–H160": 1.72, "Ge11–F159": 1.76}, "stiff_vibrations_per_cm": [1864, 2053, 2062], "bonded_neighbours_Å": {"Sn10": "H160 1.72, Ge26 2.61, Ge22 2.61, Ge9 2.67", "Ge11": "F159 1.76, Ge23 2.45, Ge27 2.45, Ge12 2.51", "F159": "Ge11 1.76", "H160": "Sn10 1.72"}, "loewdin_charges_e": {"Sn10": 0.35, "Ge11": 0.59, "F159": -0.49, "H160": -0.07, "mean of all atoms": 0.03}, "gap_eV": {"r²SCAN+rVV10": 1.78, "HSE06-D3(BJ)": 2.17}, "band_edges_from_the_vacuum_eV": {"r²SCAN+rVV10": {"highest_filled": -5.25, "lowest_empty": -3.48}, "HSE06-D3(BJ)": {"highest_filled": -5.44, "lowest_empty": -3.26}}, "dipole_e_Å": -0.01}, {"state": "the path's start", "is": "a minimum", "energy_eV": 0.0, "lengths_Å": {"F159–H160": 4.29, "Sn10–H160": 1.72, "Ge11–F159": 1.76}}, {"state": "the saddle", "is": "a saddle", "energy_eV": 1.84, "lengths_Å": {"F159–H160": 1.24, "Sn10–H160": 2.05, "Ge11–F159": 2.06}, "angles_deg": {"Sn10–H160–F159": 162, "Ge11–F159–H160": 138}, "imaginary_wavenumber_per_cm": 1096, "stiff_vibrations_per_cm": [2028, 2053], "bonded_neighbours_Å": {"Sn10": "H160 2.05, Ge26 2.62, Ge22 2.62, Ge9 2.81", "Ge11": "F159 2.06, Ge27 2.42, Ge23 2.42, Ge12 2.62", "F159": "H160 1.24, Ge11 2.06", "H160": "F159 1.24, Sn10 2.05"}, "loewdin_charges_e": {"Sn10": 0.1, "Ge11": 0.41, "F159": -0.44, "H160": 0.23, "mean of all atoms": 0.03}, "gap_eV": {"r²SCAN+rVV10": 1.13, "HSE06-D3(BJ)": 1.52}, "dipole_e_Å": 0.13}, {"state": "the path's end", "is": "a minimum", "energy_eV": 1.44, "lengths_Å": {"F159–H160": 0.95, "Sn10–H160": 2.65, "Ge11–F159": 2.74}, "stiff_vibrations_per_cm": [2021, 2062, 3497], "bonded_neighbours_Å": {"Sn10": "Ge26 2.68, Ge22 2.68, Ge9 2.76", "Ge11": "Ge27 2.42, Ge23 2.42, Ge12 2.52", "F159": "H160 0.95", "H160": "F159 0.95"}, "loewdin_charges_e": {"Sn10": -0.03, "Ge11": 0.29, "F159": -0.45, "H160": 0.46, "mean of all atoms": 0.03}, "gap_eV": {"r²SCAN+rVV10": 0.78, "HSE06-D3(BJ)": 1.15}, "dipole_e_Å": 0.06}, {"state": "the surface after the step", "is": "a minimum", "stiff_vibrations_per_cm": [2046, 2050], "bonded_neighbours_Å": {"Sn10": "Ge26 2.64, Ge22 2.64, Ge9 2.70", "Ge11": "Ge23 2.46, Ge27 2.46, Ge12 2.52"}, "loewdin_charges_e": {"Sn10": 0.21, "Ge11": 0.02, "mean of all atoms": 0.03}, "moments_muB": {"cell": 0.0, "Ge11": -0.54, "Sn10": 0.53}, "gap_eV": {"r²SCAN+rVV10": 0.72, "HSE06-D3(BJ)": 1.02}, "band_edges_from_the_vacuum_eV": {"r²SCAN+rVV10": {"highest_filled": -4.98, "lowest_empty": -4.26}, "HSE06-D3(BJ)": {"highest_filled": -5.13, "lowest_empty": -4.11}}, "dipole_e_Å": 0.18}, {"state": "the leaving gas", "is": "a molecule of HF", "lengths_Å": {"F159–H160": 0.92}, "stiff_vibrations_per_cm": [4092], "bonded_neighbours_Å": {"F159": "H160 0.92", "H160": "F159 0.92"}, "loewdin_charges_e": {"F159": -0.46, "H160": 0.53, "mean of all atoms": 0.04}, "homo_lumo_gap_eV": {"r²SCAN+rVV10": 9.74, "HSE06-D3(BJ)": 10.74}}]}, "structures": {"about": "Positions in Å of the reacting groups and the atoms that hold them, with the vacuum along +z. The slab is periodic in its plane, so two bonded atoms may be printed a cell apart. The minima and saddles are r²SCAN+rVV10's.", "the path's start": "Ge9 0.61 8.00 15.39; Sn10 3.27 8.00 15.54; Ge11 8.78 8.00 15.27; Ge12 11.29 8.00 15.33; Ge22 3.91 5.93 14.08; Ge23 8.11 5.97 14.07; Ge26 3.91 10.07 14.08; Ge27 8.11 10.03 14.07; F159 8.17 8.00 16.92; H160 3.88 8.00 17.15", "the saddle": "Ge9 0.94 8.00 15.52; Sn10 3.74 8.00 15.70; Ge11 8.49 8.00 15.12; Ge12 11.09 8.00 15.42; Ge22 3.92 5.99 14.03; Ge23 8.05 5.91 13.98; Ge26 3.92 10.01 14.03; Ge27 8.05 10.09 13.98; F159 6.90 8.00 16.44; H160 5.66 8.00 16.40", "the path's end": "Ge9 0.78 8.00 15.47; Sn10 3.50 8.00 15.96; Ge11 8.81 8.00 14.96; Ge12 11.31 8.00 15.32; Ge22 3.88 6.07 14.14; Ge23 8.05 5.92 14.01; Ge26 3.88 9.93 14.14; Ge27 8.05 10.09 14.01; F159 6.93 8.00 16.96; H160 5.99 8.00 16.85"}, "notes_on_the_results": {"doubts": ["A further relaxation, which began with an unpaired electron on each lone dangling bond, lowered the surface after the step by 0.10 eV in r²SCAN+rVV10, and the values use that form. The way to it wasn't calculated, and any other state with two such bonds may be too high by about as much."]}, "run_times": ["relaxations with the learned potential PET-MAD and D3(BJ) (160 atoms): 30 s on 8 vCPUs (AMD EPYC).", "search for the step's paths with the learned potential PET-MAD and D3(BJ) (160 atoms): 612 s on 16 vCPUs (Intel Xeon).", "r²SCAN+rVV10 relaxation in our DFT code, with the learned potential PET-MAD choosing the steps, 8 runs (158 to 162 atoms): 250 to 750 s each on 16 vCPUs (AMD EPYC, Intel Xeon).", "r²SCAN+rVV10 single point in our DFT code, with a search for lower electronic states, 10 runs (158 to 160 atoms): 278 to 1,377 s each on 16 vCPUs (AMD EPYC, Intel Xeon, Intel Xeon 6975P-C, Intel Xeon Platinum 8259CL).", "r²SCAN+rVV10 search for saddles and their ends in our DFT code, with the learned potential PET-MAD choosing the steps (160 atoms): 1,912 s on 16 vCPUs (AMD EPYC).", "r²SCAN+rVV10 relaxation of a molecule in our DFT code, with the learned potential PET-MAD choosing the steps (2 atoms): 43 s on 8 vCPUs (Intel Xeon).", "r²SCAN+rVV10 single point of a molecule in our DFT code, with a search for lower electronic states (2 atoms): 43 s on 8 vCPUs (Intel Xeon).", "rev-vdW-DF2 single point of a molecule in our DFT code, with a search for lower electronic states (2 atoms): 19 s on 8 vCPUs (Intel Xeon).", "RPBE single point of a molecule in our DFT code, with a search for lower electronic states (2 atoms): 18 s on 8 vCPUs (Intel Xeon).", "HSE06-D3(BJ) single point of a molecule in our DFT code, with a search for lower electronic states (2 atoms): 19 s on 8 vCPUs (Intel Xeon).", "rev-vdW-DF2 single point in our DFT code, with a search for lower electronic states (160 atoms): 609 s on 16 vCPUs (Intel Xeon).", "RPBE single point in our DFT code, with a search for lower electronic states (160 atoms): 550 s on 16 vCPUs (Intel Xeon).", "HSE06-D3(BJ) single point in our DFT code, with a search for lower electronic states (160 atoms): 45 s on one H100.", "rev-vdW-DF2 single points on 3 structures in our DFT code, with a search for lower electronic states (160 atoms): 1,113 s on 16 vCPUs (Intel Xeon).", "RPBE single points on 3 structures in our DFT code, with a search for lower electronic states (160 atoms): 812 s on 16 vCPUs (AMD EPYC).", "HSE06-D3(BJ) single points on 3 structures in our DFT code, with a search for lower electronic states (160 atoms): 134 s on one H100.", "r²SCAN+rVV10 force constants by finite differences in our DFT code, 4 runs (158 to 160 atoms): 2,663 to 9,105 s each on 16 vCPUs (Intel Xeon).", "r²SCAN+rVV10 force constants by finite differences in our DFT code (2 atoms): 41 s on 8 vCPUs (Intel Xeon).", "single points of a molecule or a capped cluster in HSE06-D3(BJ), ωB97M-V, r²SCAN+rVV10, in a triple-zeta basis, in our DFT code, 3 runs (31 atoms): 58 to 91 s each on 16 vCPUs (Intel Xeon).", "single points of a molecule or a capped cluster in HSE06-D3(BJ), ωB97M-V, r²SCAN+rVV10, in a triple-zeta basis, in our DFT code (2 atoms): 11 s on 8 vCPUs (Intel Xeon)."]}